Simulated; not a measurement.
{"material": "amorphous SiO₂/largely crystalline HfO₂ with an oxide layer of 50% Ba and 50% Y, at 3.6×10¹⁴ cations/cm²", "family": "thinner and thicker dipole layers between amorphous silica and largely crystalline hafnia", "design": {"dopant": "Y", "codopant": "Ba", "share": 50, "cations": 4}, "added_cations_1e14_per_cm2": {"Ba": 1.81, "Y": 1.81}, "method": "Learned potentials made this structure. NEP89 quenched the two films, and PET-MAD relaxed them, and then, with every mass set to 25 u, melted the middle of the stack at 5000 K, held it at 3200 K for 4.5 ps, cooled it to 1400 K in 9 ps and then to 100 K, and relaxed it. r²SCAN at 500 eV (PAW, Γ point, dipole correction) then relaxed it for up to 12 steps, towards 0.12 eV/Å. Atoms tagged 0 stayed where the potentials put them, and those tagged 2 moved as one body. The undoped stacks' and crystalline oxides' values were calculated beforehand in the DFT code, with the same PAW files. A threshold shift is the vacuum step of a blank, which is the same stack with a layer of HfO₂, less this stack's. The blank's layer has as many cations as this one. What HSE06 adds to the blank is taken from a blank with eight. No cell was tested for whether bonds still join the silica to the hafnia.", "check_against_measurements": "At this dose the method failed its check. With La, Al and Y, mean shifts from the blank were 0.165 V off, where predicting no shift gives 0.166, though the three came out in the measured order. From the stack with no layer, which wasn't the check's zero, they were 0.05 V off. The measured values were interpolated or scaled from other doses, and the other elements and quantities are unchecked at this one. No measured shift was compared for Ba. Measured with Y alone, in other stacks: −0.14 V for 0.1 nm of its oxide, and −0.22 V for 0.7 nm (Zheng et al., IEEE Transactions on Electron Devices, 2022).", "limits": "There is no silicon channel, gate metal or fixed charge, and the layer was put at the interface by hand. The potentials have no explicit long-range electrostatics. PET-MAD's energies favour large dipoles more than r²SCAN's do, so it probably exaggerates differences between layers. The slab's free faces can set its gap. The melt's height is fixed by an assumed volume for each oxide, which the added thickness mostly repeats.", "note": "This is one small glass. Its step scatters from glass to glass by 0.6 to 1.2 V, depending on the layer, so only the mean of many is a prediction. A state's shares are as the DFT code divides it among the atoms, and another division would give other shares.", "zero_of_the_shifts": "The blank only adds HfO₂ to HfO₂, which should shift nothing, yet its vacuum step lies 0.21 ± 0.05 V from that of the stack with no layer, for an unknown cause. So the zero of these shifts is unsure by about that much, and those from the blank were mostly more negative than the measured ones.", "threshold_shift_of_all_cells_V": {"mean": -0.535, "standard_error": 0.074, "cells": 128, "mean_from_the_stack_with_no_layer": -0.322}, "r2SCAN": {"vacuum_step_hafnia_less_silica_eV": -0.74, "slab_gap_eV": 4.125, "highest_filled_state_shares": {"Si": 0.0, "O": 0.95, "Hf": 0.05, "Ba": 0.0, "Y": 0.0}, "lowest_empty_state_shares": {"Si": 0.01, "O": 0.48, "Hf": 0.45, "Ba": 0.04, "Y": 0.02}, "threshold_shift_V": -0.838, "largest_force_left_eV_per_angstrom": 0.065, "dopants": {"Ba": {"effective_coordination_number": 5.42, "oxygen_bond_angstrom": 2.78, "share_of_its_oxygens_on_Si": 0.75, "share_of_its_oxygens_on_Hf": 0.5}, "Y": {"effective_coordination_number": 5.67, "oxygen_bond_angstrom": 2.271, "share_of_its_oxygens_on_Si": 0.3, "share_of_its_oxygens_on_Hf": 0.7}}, "Si_O_Si_bridges": 41, "oxygens_on_one_Si": 14, "O_O_bonds": 0}, "structure_from_the_learned_potentials": {"cell_angstrom": [10.5, 10.5, 28.0], "elements": "Si O O O O Si O Si O O O O O O O O Si O O O O Si Si O Si Si Si Si O O O O O O O O O Si O O O Si Si O O O Si O Si Si Si Si O O Si O O O O O O O Si Si O O Si Si O Si O O O O O O O Hf O O O O O O Hf Hf Hf Hf Hf Hf Hf O O Hf Hf Hf Hf Hf Hf Hf Hf Hf Hf O O O O O Hf O O O Hf O O Hf O O O O O O O O O O O O O Hf O O Hf O O O O O Hf O O O O O O Ba Y O Ba O O O Y", "tags": "000001100110010111111111100010001000000110111110011101001001010011111110221112121112121112222121111112212212211121221112221222122211222211122112111111111", "positions_angstrom": [[9.438, 1.567, 7.316], [3.667, 6.087, 7.476], [10.252, 8.343, 5.696], [7.912, 2.169, 7.469], [0.241, 3.894, 8.597], [0.624, 9.142, 11.582], [8.638, 2.06, 12.029], [0.986, 3.529, 7.224], [6.335, 0.138, 7.231], [6.22, 6.201, 12.036], [4.215, 0.124, 10.628], [3.45, 8.221, 8.999], [4.907, 9.695, 5.339], [1.567, 2.293, 10.453], [9.073, 8.654, 8.195], [2.645, 4.225, 12.0], [1.166, 4.92, 12.203], [7.748, 10.305, 13.425], [0.741, 5.486, 10.726], [6.18, 1.35, 11.858], [4.102, 9.477, 13.1], [6.078, 7.098, 10.729], [9.223, 1.824, 18.044], [2.25, 8.891, 11.402], [10.116, 4.945, 9.671], [6.342, 1.71, 7.586], [2.511, 9.424, 8.409], [1.383, 8.343, 5.899], [0.307, 1.653, 18.104], [2.467, 2.821, 7.346], [5.47, 8.047, 7.279], [5.261, 2.635, 6.77], [8.704, 3.097, 18.919], [9.355, 0.16, 6.536], [1.267, 4.969, 6.55], [10.402, 2.577, 6.46], [9.43, 6.233, 8.936], [3.481, 10.419, 5.751], [10.253, 1.352, 8.71], [1.809, 10.439, 9.361], [5.432, 6.446, 9.378], [2.72, 5.62, 6.229], [7.46, 1.296, 12.836], [8.964, 4.254, 10.614], [5.96, 1.698, 9.185], [5.05, 8.294, 11.089], [2.759, 2.671, 11.485], [7.583, 8.795, 5.95], [6.082, 9.27, 6.415], [5.193, 1.422, 10.573], [3.858, 9.302, 11.535], [9.055, 7.711, 9.505], [2.229, 6.995, 5.465], [0.13, 8.893, 13.084], [9.071, 9.065, 6.607], [2.196, 9.582, 5.18], [0.156, 0.166, 11.173], [1.453, 8.596, 7.505], [3.56, 4.339, 5.563], [7.606, 7.683, 10.311], [3.37, 10.364, 7.391], [10.162, 8.178, 10.618], [4.518, 7.212, 8.288], [3.714, 2.834, 6.249], [3.067, 0.62, 15.227], [0.162, 3.675, 12.518], [2.223, 1.718, 14.307], [9.085, 3.614, 12.116], [2.763, 1.684, 12.759], [0.751, 0.995, 9.923], [4.212, 2.695, 10.793], [3.457, 1.497, 5.32], [0.251, 9.84, 20.793], [3.755, 2.066, 21.001], [6.818, 6.508, 17.762], [0.723, 1.07, 14.375], [8.845, 0.398, 18.706], [7.254, 0.593, 22.382], [7.162, 4.14, 16.621], [7.25, 9.839, 20.795], [8.606, 1.745, 16.493], [4.043, 6.041, 17.996], [3.727, 2.687, 17.301], [5.502, 7.0, 22.813], [7.06, 9.89, 18.769], [3.753, 0.592, 22.38], [7.371, 4.664, 18.538], [0.536, 9.694, 15.02], [5.093, 7.574, 17.461], [2.002, 8.431, 21.278], [9.003, 3.184, 21.297], [9.001, 4.558, 22.767], [2.003, 1.743, 22.817], [8.441, 3.65, 15.262], [5.502, 8.43, 21.277], [0.219, 9.65, 18.582], [7.59, 0.162, 15.462], [4.486, 0.844, 16.894], [8.534, 7.438, 17.067], [3.822, 4.223, 18.694], [3.804, 9.061, 14.983], [7.252, 5.85, 22.392], [3.752, 5.85, 22.391], [5.612, 8.549, 19.184], [9.002, 6.999, 22.813], [5.501, 9.804, 22.744], [8.898, 6.354, 15.43], [2.0, 4.558, 22.766], [5.503, 3.182, 21.298], [2.078, 3.474, 19.23], [8.306, 4.39, 13.316], [5.608, 0.184, 15.37], [0.252, 5.849, 22.39], [1.232, 5.956, 13.395], [3.75, 4.59, 20.812], [0.253, 0.593, 22.381], [6.088, 0.904, 18.035], [10.273, 3.972, 15.805], [0.998, 10.073, 16.894], [0.251, 4.591, 20.811], [5.502, 4.558, 22.766], [7.253, 4.592, 20.811], [4.021, 9.384, 17.082], [0.252, 2.068, 21.002], [9.005, 9.803, 22.746], [2.001, 6.999, 22.811], [9.12, 9.243, 15.51], [3.752, 7.314, 20.996], [0.251, 7.313, 20.994], [9.002, 8.429, 21.278], [5.663, 3.661, 19.164], [9.147, 5.822, 18.482], [2.004, 3.182, 21.297], [9.003, 1.742, 22.819], [7.252, 7.313, 20.995], [7.254, 2.068, 21.003], [1.555, 8.21, 19.173], [0.079, 7.561, 17.212], [0.543, 6.371, 18.81], [5.505, 1.742, 22.82], [2.003, 9.805, 22.746], [1.494, 5.316, 17.449], [8.975, 8.505, 19.03], [3.748, 9.838, 20.792], [4.869, 7.395, 15.393], [4.617, 5.198, 13.75], [0.633, 6.082, 15.499], [7.094, 9.003, 16.917], [8.358, 7.533, 13.15], [2.39, 3.179, 14.932], [7.364, 2.053, 14.306], [1.996, 8.262, 15.011], [1.452, 3.09, 17.022]]}, "structure_after_r2SCAN": {"cell_angstrom": [10.5, 10.5, 28.0], "elements": "Si O O O O Si O Si O O O O O O O O Si O O O O Si Si O Si Si Si Si O O O O O O O O O Si O O O Si Si O O O Si O Si Si Si Si O O Si O O O O O O O Si Si O O Si Si O Si O O O O O O O Hf O O O O O O Hf Hf Hf Hf Hf Hf Hf O O Hf Hf Hf Hf Hf Hf Hf Hf Hf Hf O O O O O Hf O O O Hf O O Hf O O O O O O O O O O O O O Hf O O Hf O O O O O Hf O O O O O O Ba Y O Ba O O O Y", "tags": "000001100110010111111111100010001000000110111110011101001001010011111110221112121112121112222121111112212212211121221112221222122211222211122112111111111", "positions_angstrom": [[9.438, 1.567, 7.316], [3.667, 6.087, 7.476], [10.252, 8.343, 5.696], [7.912, 2.169, 7.469], [0.241, 3.894, 8.597], [0.62, 9.142, 11.593], [8.686, 2.135, 12.038], [0.986, 3.529, 7.224], [6.335, 0.138, 7.231], [6.209, 6.21, 12.036], [4.263, 0.118, 10.596], [3.45, 8.221, 8.999], [4.907, 9.695, 5.339], [1.565, 2.3, 10.415], [9.073, 8.654, 8.195], [2.697, 4.258, 11.866], [1.253, 4.978, 12.149], [7.76, 10.42, 13.432], [0.776, 5.546, 10.692], [6.197, 1.423, 11.847], [4.163, 9.543, 13.072], [6.073, 7.081, 10.718], [9.296, 2.035, 17.989], [2.258, 8.916, 11.425], [10.144, 4.967, 9.662], [6.342, 1.71, 7.586], [2.511, 9.424, 8.409], [1.383, 8.343, 5.899], [0.38, 1.862, 18.027], [2.467, 2.821, 7.346], [5.47, 8.047, 7.279], [5.261, 2.635, 6.77], [8.776, 3.308, 18.858], [9.355, 0.16, 6.536], [1.267, 4.969, 6.55], [10.402, 2.577, 6.46], [9.43, 6.233, 8.936], [3.481, 10.419, 5.751], [10.253, 1.352, 8.71], [1.804, 10.432, 9.361], [5.43, 6.434, 9.367], [2.72, 5.62, 6.229], [7.477, 1.403, 12.826], [9.002, 4.28, 10.602], [6.011, 1.685, 9.18], [5.034, 8.272, 11.084], [2.791, 2.697, 11.395], [7.583, 8.795, 5.95], [6.082, 9.27, 6.415], [5.22, 1.432, 10.553], [3.876, 9.321, 11.522], [9.056, 7.71, 9.506], [2.229, 6.995, 5.465], [0.113, 8.884, 13.094], [9.071, 9.065, 6.607], [2.196, 9.582, 5.18], [0.161, 0.17, 11.181], [1.453, 8.596, 7.505], [3.56, 4.339, 5.563], [7.599, 7.687, 10.296], [3.37, 10.364, 7.391], [10.161, 8.194, 10.612], [4.518, 7.212, 8.288], [3.714, 2.834, 6.249], [3.103, 0.784, 15.18], [0.22, 3.773, 12.511], [2.256, 1.838, 14.227], [9.141, 3.689, 12.112], [2.814, 1.744, 12.692], [0.748, 0.992, 9.924], [4.219, 2.693, 10.669], [3.457, 1.497, 5.32], [0.31, 10.069, 20.728], [3.815, 2.295, 20.936], [6.867, 6.698, 17.717], [0.761, 1.176, 14.282], [8.908, 0.621, 18.661], [7.313, 0.822, 22.316], [7.222, 4.325, 16.585], [7.309, 10.068, 20.729], [8.671, 1.939, 16.443], [4.081, 6.254, 17.956], [3.779, 2.891, 17.233], [5.561, 7.229, 22.747], [7.137, 10.087, 18.71], [3.813, 0.821, 22.315], [7.429, 4.869, 18.49], [0.556, 9.83, 14.989], [5.148, 7.778, 17.437], [2.061, 8.66, 21.212], [9.062, 3.413, 21.232], [9.06, 4.787, 22.701], [2.063, 1.972, 22.752], [8.475, 3.79, 15.227], [5.562, 8.659, 21.212], [0.273, 9.867, 18.524], [7.602, 0.34, 15.466], [4.528, 1.033, 16.836], [8.585, 7.626, 17.016], [3.879, 4.429, 18.632], [3.836, 9.231, 14.97], [7.311, 6.079, 22.326], [3.811, 6.08, 22.326], [5.67, 8.775, 19.133], [9.061, 7.228, 22.747], [5.56, 10.034, 22.679], [8.927, 6.563, 15.359], [2.059, 4.787, 22.701], [5.563, 3.411, 21.233], [2.117, 3.723, 19.15], [8.378, 4.503, 13.283], [5.624, 0.34, 15.311], [0.311, 6.078, 22.325], [1.494, 6.003, 13.339], [3.81, 4.819, 20.747], [0.312, 0.822, 22.315], [6.193, 1.085, 17.893], [10.311, 4.157, 15.726], [1.063, 10.256, 16.829], [0.31, 4.82, 20.746], [5.561, 4.787, 22.7], [7.312, 4.821, 20.746], [4.061, 9.582, 17.056], [0.312, 2.297, 20.936], [9.064, 10.032, 22.68], [2.06, 7.228, 22.745], [9.149, 9.448, 15.535], [3.812, 7.543, 20.93], [0.311, 7.542, 20.928], [9.062, 8.658, 21.212], [5.72, 3.872, 19.102], [9.219, 6.024, 18.413], [2.064, 3.411, 21.232], [9.063, 1.971, 22.754], [7.311, 7.542, 20.929], [7.314, 2.297, 20.938], [1.602, 8.423, 19.102], [0.132, 7.745, 17.127], [0.624, 6.572, 18.71], [5.564, 1.972, 22.754], [2.063, 10.034, 22.68], [1.545, 5.525, 17.307], [9.022, 8.724, 18.948], [3.807, 10.068, 20.727], [4.924, 7.596, 15.377], [4.354, 5.445, 13.737], [0.645, 6.267, 15.391], [7.113, 9.17, 16.87], [8.197, 7.711, 13.15], [2.424, 3.317, 14.812], [7.38, 2.191, 14.276], [2.037, 8.413, 14.972], [1.516, 3.295, 16.928]]}, "run_times": ["melt and quench of 2 cells with the learned potential PET-MAD, 64 runs (153 atoms): 1,870 to 5,090 s each on 4 vCPUs (AMD EPYC, Intel Xeon).", "r²SCAN relaxation, 128 runs (153 atoms): 103 to 1,250 s each on 16 vCPUs (AMD EPYC, Intel Xeon).", "HSE06 single point, 4 runs (153 atoms): 381 to 768 s each on 16 vCPUs (AMD EPYC, Intel Xeon)."]}